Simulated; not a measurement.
{"formula": "KSrRu2O8", "space_group": "C2/m", "property": "band gap", "method": {"name": "HSE06, without phonons or spin–orbit coupling", "program": "dft", "known_error": "In our tests HSE06 and r²SCAN disagreed on which magnets are half-metals, as on Co₂MnSi and Co₂FeSi, and we have no test of one spin's gap against measurement."}, "notes": ["HSE06 exaggerates a metal's splitting of the spins, and can make a half-metal of one that really has no such gap, or no moments.", "The calculation keeps the crystal's symmetry, so it could miss a gap that needs orbitals or charges to order, or atoms to pair.", "Spin–orbit coupling, which is left out, can open a gap in a partly filled 4d or 5d shell.", "An atomic sphere holds only a third to three quarters of a 4d or 5d ion's spin.", "The remaining notes are on the crystal's structure and ground state.", "Without a U, r²SCAN can turn an insulating oxide or halide with moments into a metal.", "r²SCAN can give a metal moments that are too large, or that the real one lacks, and can choose the wrong order."], "caution": "The crystal's structure or ground state is in some doubt; see the notes after the results.", "structure": {"cell": {"a": 10.478, "b": 6.147, "c": 6.741, "beta": 110.65}, "sites": [["K", "2a", 0, 0, 0], ["Sr", "2d", 0, 0.5, 0.5], ["Ru", "4i", 0.2172, 0, 0.6906], ["O", "4i", 0.1736, 0, 0.4159], ["O", "4i", 0.3946, 0, 0.7915], ["O", "8j", 0.142, 0.2266, 0.7623]], "relaxed_in": "r²SCAN", "starting_structure": "a calculated one from the Alexandria database"}, "values": {"band_gap_eV": 0.0, "gap_of_one_spin_eV": 3.89, "sizes_of_the_largest_moments_within_atomic_spheres_μB": {"Ru": 0.63, "O": 0.15}}, "ground_state": {"method": "r²SCAN", "program": "dft", "energy_above_hull_meV_per_atom": 68, "band_gap_eV": 0.0, "magnetic_order": "ferromagnetic", "kind_of_order_is_decided_in_this_method": false}, "notes_on_the_results": {"notes": ["The bands touch, cross or nearly do, so any gap is under 0.05 eV.", "The band edges aren't followed once the gap has closed, so how far the bands overlap or have crossed is unknown.", "It is a half-metal in HSE06: the minority spin has a gap of 3.89 eV, with the Fermi level about 2.5 eV above the gap's lower edge.", "In r²SCAN it is a half-metal too.", "The remaining notes are on the crystal's structure and ground state.", "The magnetic order is undecided, since the lowest states are too close to rank with confidence.", "The ground state's Fermi level lies about 0.2 eV below a gap of about 0.5 eV, with 1 hole between them for every 12 atoms.", "The ground state leaves out spin–orbit coupling, which is strong on Ru, and can change or remove the moments, and with them the order and any gap."]}, "run_times": {"this_property": ["HSE06 single point with band energies, 2 runs (12 atoms, 72 k-points, bands at 11 k-points, spin-polarised): 51 to 84 s each on 16 vCPUs (Intel Xeon).", "PBEsol+U single point, 4 runs (12 atoms, 16 k-points, spin-polarised): 8 to 16 s each on 4 vCPUs (Intel Xeon), summing to 46 s.", "PBEsol+U search for the lowest filling of the orbitals (12 atoms, 16 k-points, spin-polarised, light settings): 77 s on 4 vCPUs (Intel Xeon).", "Together these used 44 vCPU-minutes."]}}